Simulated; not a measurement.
{"material": "amorphous AlLuO₃ on 4H-SiC", "family": "amorphous insulators on GaN and silicon carbide", "design": {"channel": "4H-SiC", "host": "Lu", "guest": "Al", "share": 0.5, "nitrogen": 0}, "what": "one cell of amorphous AlLuO₃", "formula": "Al22Lu22O66", "method": "Quenched from the melt with the learned potential PET-MAD, which also gave the vibrations, and relaxed with its cell in r²SCAN (our DFT code). The gap with vibrations is from one snapshot, so its difference from the gap at rest is noisy. A gap is at Γ. It passes over one filled level for every 20 anions, and up to as many empty ones that are spread over fewer than ten atoms. The optical permittivity is from r²SCAN in VASP.", "check_against_measurements": {"summary": "Barriers for holes were compared with 18 photoemission values from three groups, mostly of simple oxides on GaN. A change of insulator within one group's values was 0.63 eV off, against 1.03 eV for predicting no change, but among the metal oxides alone it was hardly better than predicting no change. Barriers for electrons failed the same check (1.6 eV off, no better than no change), and oxynitrides, the interface's own dipole and the other properties are unchecked.", "properties": {"barrier for holes": {"bar": "missed, with an error in a change of 0.63 eV, where 0.5 was allowed and predicting no change gives 1.03", "least_change_taken_as_resolved": "0.65 eV"}}, "failed": {"barrier for electrons": "an error in a change of 1.63 eV, against a bar of 0.50 and 1.60 for predicting no change"}}, "known_limit": "Against 12 measured cases on GaN and SiC, ten of this method's conduction edges were within about 0.8 eV, as often high as low. MgO's was about 3 eV too low, and that of an oxide of Al and Ti 1.5 eV too high. So a change in the barrier for electrons between insulators was no better than predicting none.", "caveats": ["By our own rule, a cell is partly crystallised if its cations' strongest Bragg peak is over half a perfect crystal's. Glassy ones have 0.15 to 0.4 of it, and some lie between.", "The hybrid's gaps of these glasses can miss those of real films by about 2 eV either way. Silica's is 9.9 eV against a measured 8.9 (Afanas'ev and Stesmans, 2000), and MgO's barriers on GaN are 2.3 eV for holes and 0.1 for electrons, against a measured 1.2 and 2.8 (Supardan and colleagues, 2019)."], "quench_ps": 13.8, "partly_crystallised": false, "density_g_cm3": 6.478, "optical_permittivity_zz": 3.203, "gap_ev": {"r2scan": 4.013, "hse06": 5.139, "dielectric_dependent_pbe0": 6.477, "dielectric_dependent_pbe0_with_vibrations": 6.276}, "cations": {"Al": {"anions_around": 4.409, "median_bond_angstrom": 1.793}, "Lu": {"anions_around": 6.455, "median_bond_angstrom": 2.255}}, "largest_force_left_ev_angstrom": 0.059, "structure_from_learned_potential": {"lattice_angstrom": [[11.206, 0.0, 0.0], [0.0, 11.206, 0.0], [0.0, 0.0, 11.206]], "sites_fractional": [["Lu", 0.2522, 0.2165, 0.2972], ["O", 0.8537, 0.1146, 0.6485], ["O", 0.03, 0.7287, 0.2792], ["Lu", 0.6138, 0.653, 0.2364], ["Al", 0.6845, 0.7929, 0.9577], ["Lu", 0.6117, 0.878, 0.4763], ["O", 0.6613, 0.0769, 0.1224], ["Al", 0.0333, 0.6006, 0.1781], ["Al", 0.0378, 0.6908, 0.4284], ["O", 0.0091, 0.9356, 0.1205], ["Al", 0.8053, 0.3781, 0.7933], ["O", 0.3405, 0.412, 0.3146], ["Lu", 0.9118, 0.6287, 0.9245], ["Al", 0.3068, 0.8973, 0.2068], ["Al", 0.4665, 0.342, 0.3888], ["Al", 0.4642, 0.6422, 0.8506], ["O", 0.1442, 0.0515, 0.9529], ["Lu", 0.3133, 0.1572, 0.9087], ["Al", 0.2922, 0.478, 0.6136], ["O", 0.3731, 0.3569, 0.6761], ["O", 0.9114, 0.6305, 0.4975], ["O", 0.303, 0.6563, 0.8808], ["O", 0.4876, 0.5027, 0.9423], ["Lu", 0.8311, 0.4649, 0.1837], ["O", 0.7629, 0.7886, 0.3634], ["O", 0.2356, 0.0381, 0.2024], ["Al", 0.5514, 0.5676, 0.5675], ["O", 0.8454, 0.8115, 0.9172], ["O", 0.1435, 0.5769, 0.4343], ["O", 0.6887, 0.8207, 0.1259], ["O", 0.1898, 0.6031, 0.1375], ["O", 0.7164, 0.3309, 0.674], ["O", 0.3799, 0.6035, 0.5529], ["Lu", 0.5275, 0.3565, 0.7862], ["Lu", 0.2969, 0.6049, 0.3144], ["Lu", 0.6172, 0.117, 0.9461], ["O", 0.7017, 0.3823, 0.9081], ["O", 0.7151, 0.6371, 0.9207], ["O", 0.2302, 0.7791, 0.6646], ["O", 0.5508, 0.4312, 0.4862], ["Al", 0.7586, 0.654, 0.445], ["O", 0.937, 0.3081, 0.8293], ["O", 0.0929, 0.2065, 0.6531], ["O", 0.6117, 0.9891, 0.3327], ["Lu", 0.8818, 0.8316, 0.216], ["Lu", 0.0558, 0.3892, 0.6947], ["O", 0.4774, 0.255, 0.9522], ["O", 0.283, 0.8106, 0.3325], ["Lu", 0.7517, 0.3933, 0.4928], ["O", 0.6534, 0.5027, 0.123], ["Al", 0.6411, 0.5117, 0.9699], ["O", 0.1679, 0.283, 0.8671], ["O", 0.1873, 0.5285, 0.7198], ["Al", 0.8614, 0.6328, 0.6518], ["O", 0.0037, 0.4802, 0.2787], ["O", 0.282, 0.8283, 0.0625], ["Lu", 0.4925, 0.9722, 0.7369], ["O", 0.3395, 0.0895, 0.7298], ["O", 0.4596, 0.9056, 0.1621], ["O", 0.878, 0.5158, 0.7591], ["O", 0.0731, 0.2698, 0.3538], ["O", 0.5835, 0.6836, 0.45], ["O", 0.012, 0.6877, 0.7185], ["Al", 0.9906, 0.8246, 0.6439], ["O", 0.6461, 0.9289, 0.8734], ["O", 0.5473, 0.2997, 0.2584], ["O", 0.9488, 0.374, 0.5229], ["O", 0.7444, 0.5374, 0.3388], ["O", 0.4705, 0.7722, 0.7477], ["Al", 0.3789, 0.7481, 0.6264], ["Lu", 0.0055, 0.9038, 0.9328], ["Al", 0.1687, 0.6754, 0.7732], ["Lu", 0.2311, 0.9049, 0.4923], ["O", 0.9006, 0.0885, 0.3388], ["O", 0.6927, 0.2126, 0.4785], ["Al", 0.0698, 0.4241, 0.4207], ["Lu", 0.7972, 0.9552, 0.7555], ["O", 0.1906, 0.3842, 0.5322], ["Al", 0.9567, 0.2097, 0.2592], ["O", 0.4389, 0.0044, 0.9346], ["Al", 0.6082, 0.9463, 0.1846], ["O", 0.1786, 0.0791, 0.4675], ["O", 0.8741, 0.0528, 0.9031], ["O", 0.5203, 0.7478, 0.9696], ["Al", 0.4291, 0.8678, 0.0086], ["Lu", 0.9895, 0.1461, 0.5062], ["O", 0.0945, 0.7204, 0.9255], ["Al", 0.1094, 0.0529, 0.107], ["O", 0.5261, 0.5491, 0.7264], ["O", 0.9902, 0.489, 0.0419], ["Lu", 0.4457, 0.4018, 0.1253], ["O", 0.4451, 0.5949, 0.2013], ["O", 0.2786, 0.2955, 0.1117], ["O", 0.8255, 0.2913, 0.2425], ["O", 0.0423, 0.1943, 0.129], ["Lu", 0.6866, 0.1672, 0.2954], ["O", 0.0534, 0.831, 0.5016], ["O", 0.7213, 0.5747, 0.5836], ["O", 0.5982, 0.1584, 0.7582], ["Al", 0.6997, 0.1625, 0.6293], ["Lu", 0.017, 0.1402, 0.8132], ["Al", 0.2248, 0.6915, 0.0121], ["O", 0.4217, 0.8796, 0.5464], ["O", 0.6503, 0.9931, 0.6186], ["O", 0.8303, 0.794, 0.6451], ["Lu", 0.2785, 0.2055, 0.5937], ["O", 0.3866, 0.2142, 0.4338], ["O", 0.8872, 0.6603, 0.1251], ["O", 0.011, 0.9446, 0.7378], ["Lu", 0.1146, 0.3453, 0.0302]]}, "structure_after_r2scan": {"lattice_angstrom": [[11.22, -0.003, 0.155], [-0.003, 11.204, -0.057], [0.155, -0.057, 11.214]], "sites_fractional": [["Lu", 0.255, 0.212, 0.3043], ["O", 0.8501, 0.1131, 0.6401], ["O", 0.0293, 0.7264, 0.2708], ["Lu", 0.6154, 0.6484, 0.2364], ["Al", 0.6829, 0.7937, 0.9599], ["Lu", 0.6151, 0.8782, 0.4768], ["O", 0.6628, 0.0726, 0.1228], ["Al", 0.0317, 0.5963, 0.1724], ["Al", 0.0387, 0.6981, 0.4215], ["O", 0.0023, 0.9385, 0.1204], ["Al", 0.8007, 0.3805, 0.7848], ["O", 0.3436, 0.4091, 0.3112], ["Lu", 0.9108, 0.6289, 0.921], ["Al", 0.2988, 0.8962, 0.2054], ["Al", 0.4685, 0.3418, 0.3871], ["Al", 0.4672, 0.6434, 0.8492], ["O", 0.1432, 0.0518, 0.9592], ["Lu", 0.3112, 0.1597, 0.9198], ["Al", 0.2932, 0.4781, 0.6161], ["O", 0.3733, 0.3587, 0.6774], ["O", 0.9118, 0.644, 0.4938], ["O", 0.3047, 0.6566, 0.8739], ["O", 0.4875, 0.5039, 0.9424], ["Lu", 0.8312, 0.4578, 0.1774], ["O", 0.7676, 0.794, 0.3653], ["O", 0.226, 0.036, 0.2059], ["Al", 0.5544, 0.5664, 0.5659], ["O", 0.8457, 0.8131, 0.932], ["O", 0.1406, 0.5804, 0.4272], ["O", 0.6808, 0.8166, 0.1297], ["O", 0.1894, 0.5927, 0.1261], ["O", 0.714, 0.3322, 0.6669], ["O", 0.3832, 0.6022, 0.5589], ["Lu", 0.5268, 0.357, 0.7857], ["Lu", 0.2929, 0.6004, 0.3024], ["Lu", 0.6161, 0.1183, 0.9489], ["O", 0.6993, 0.3823, 0.9037], ["O", 0.7142, 0.6382, 0.9222], ["O", 0.2318, 0.7789, 0.6642], ["O", 0.5535, 0.4332, 0.4789], ["Al", 0.7616, 0.656, 0.4407], ["O", 0.9313, 0.31, 0.814], ["O", 0.0909, 0.2096, 0.6487], ["O", 0.6057, 0.987, 0.3334], ["Lu", 0.8761, 0.8266, 0.2078], ["Lu", 0.0466, 0.3964, 0.6827], ["O", 0.478, 0.2577, 0.9584], ["O", 0.281, 0.8052, 0.3291], ["Lu", 0.7542, 0.3897, 0.4803], ["O", 0.6547, 0.4944, 0.1208], ["Al", 0.6403, 0.5119, 0.9688], ["O", 0.1634, 0.2811, 0.8856], ["O", 0.1837, 0.5273, 0.7207], ["Al", 0.8586, 0.6337, 0.6474], ["O", 0.0173, 0.4665, 0.2654], ["O", 0.2798, 0.8246, 0.0622], ["Lu", 0.4913, 0.9745, 0.7384], ["O", 0.3415, 0.0974, 0.7367], ["O", 0.4521, 0.9125, 0.1607], ["O", 0.8728, 0.52, 0.7561], ["O", 0.0758, 0.2639, 0.3687], ["O", 0.5872, 0.6833, 0.4487], ["O", 0.0124, 0.6886, 0.7184], ["Al", 0.9916, 0.8238, 0.6446], ["O", 0.6475, 0.9296, 0.8761], ["O", 0.5506, 0.2948, 0.2563], ["O", 0.947, 0.4009, 0.5207], ["O", 0.7518, 0.5403, 0.3326], ["O", 0.4734, 0.7744, 0.7481], ["Al", 0.3822, 0.747, 0.63], ["Lu", 0.0051, 0.9081, 0.9311], ["Al", 0.1677, 0.6755, 0.771], ["Lu", 0.2398, 0.8978, 0.4936], ["O", 0.902, 0.089, 0.3461], ["O", 0.679, 0.2101, 0.4785], ["Al", 0.0731, 0.4267, 0.4189], ["Lu", 0.7976, 0.9608, 0.7543], ["O", 0.1946, 0.3881, 0.5295], ["Al", 0.9574, 0.2162, 0.2765], ["O", 0.437, 0.0055, 0.9361], ["Al", 0.6013, 0.9452, 0.1853], ["O", 0.1915, 0.0724, 0.4708], ["O", 0.8773, 0.057, 0.9004], ["O", 0.5188, 0.7494, 0.9689], ["Al", 0.4268, 0.8687, 0.0084], ["Lu", 1.0, 0.1121, 0.5113], ["O", 0.0943, 0.7207, 0.9241], ["Al", 0.1017, 0.0566, 0.1125], ["O", 0.5316, 0.5487, 0.726], ["O", 0.9851, 0.4869, 0.0342], ["Lu", 0.4505, 0.3933, 0.1237], ["O", 0.4487, 0.5917, 0.1988], ["O", 0.2831, 0.2839, 0.1168], ["O", 0.825, 0.3002, 0.277], ["O", 0.0364, 0.2, 0.1388], ["Lu", 0.6862, 0.1624, 0.2982], ["O", 0.0556, 0.8369, 0.5002], ["O", 0.7236, 0.5739, 0.5771], ["O", 0.601, 0.1591, 0.7615], ["Al", 0.6979, 0.1634, 0.6268], ["Lu", 0.0228, 0.1505, 0.8185], ["Al", 0.2246, 0.6894, 0.0059], ["O", 0.425, 0.8778, 0.5486], ["O", 0.6495, 0.9934, 0.6198], ["O", 0.831, 0.7956, 0.6532], ["Lu", 0.2802, 0.2067, 0.5982], ["O", 0.3889, 0.2153, 0.4357], ["O", 0.8824, 0.6521, 0.1274], ["O", 0.0129, 0.9498, 0.732], ["Lu", 0.1206, 0.3533, 0.0494]]}, "run_times": ["r²SCAN and HSE06 on the channel's crystal in our DFT code (8 atoms): 8 s on 16 vCPUs (Intel Xeon).", "melt, quench and vibrations of the glass with PET-MAD, 6 runs (110 atoms): 2,992 to 3,443 s each on 4 vCPUs (AMD EPYC).", "r²SCAN relaxation of the glass in our DFT code, 6 runs (110 atoms): 153 to 963 s each on 16 vCPUs (AMD EPYC, Intel Xeon).", "levels of the glass in our DFT code, once with HSE06 and twice with dielectric-dependent PBE0, 6 runs (110 atoms): 305 to 1,086 s each on 16 vCPUs (AMD EPYC, Intel Xeon).", "melt and quench of the insulator on the channel with PET-MAD, 10 runs (285 atoms): 688 to 1,460 s each on 16 vCPUs (AMD EPYC, Intel Xeon).", "r²SCAN relaxation of the stack in our DFT code, 10 runs (381 atoms): 177 to 743 s each on 16 vCPUs (AMD EPYC, Intel Xeon)."]}